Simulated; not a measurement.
{"formula": "C6H8MnO4", "space_group": "C2/c", "property": "altermagnetism and spin splitting", "method": {"name": "r²SCAN+rVV10", "program": "dft", "known_error": "Its classing of a given order agreed with a second analysis for all 137 antiferromagnets in our tests, so it is as sure as the calculated order and structure."}, "notes": ["The remaining notes are on the crystal's structure and ground state.", "Without a U, the gap in r²SCAN+rVV10 of a compound with moments on an open d shell can be several times too narrow.", "r²SCAN+rVV10 can choose the wrong magnetic order, or give one to a crystal that really has none."], "values": {"is_altermagnet": false, "largest_spin_moment_within_a_sphere_μB": 4.11}, "structure": {"cell": {"a": 13.629, "b": 11.492, "c": 4.813, "beta": 108.81}, "sites": [["Mn", "4e", 0, 0.0762, 0.25], ["H", "8f", 0.0836, 0.3465, 0.1452], ["H", "8f", 0.1204, 0.3968, 0.8443], ["H", "8f", 0.2029, 0.4196, 0.2097], ["H", "8f", 0.2296, 0.2041, 0.2738], ["C", "8f", 0.1271, 0.1589, 0.8539], ["C", "8f", 0.149, 0.3585, 0.0635], ["C", "8f", 0.2032, 0.2425, 0.0546], ["O", "8f", 0.0987, 0.0708, 0.9711], ["O", "8f", 0.0957, 0.1801, 0.5837]], "relaxed_in": "r²SCAN+rVV10", "starting_structure": "a measured one from the Crystallography Open Database"}, "ground_state": {"method": "r²SCAN+rVV10", "program": "dft", "energy_above_hull_meV_per_atom": 103, "magnetic_order": "antiferromagnetic"}, "notes_on_the_results": {"notes": ["In the calculated order, spins are opposed in all of the Mn–Mn pairs at 2.98 Å. The real crystal's pattern can be another.", "It isn't an altermagnet, since an inversion takes one spin's atoms to the other's, which makes the two spins' bands the same at every k-point. None of the orders that were searched is one."]}}